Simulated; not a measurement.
{"title": "On bare anatase TiO₂(101), one Ti atom takes 1 acac", "sort": "removal by an acid", "process": "A model of a step in thermal atomic layer etching. Materials and reagents are varied systematically, so this pair needn't be a known or workable etch.", "surface": "bare anatase TiO₂(101). The reacting atom is one of the top Ti atoms, chosen for its low coordination. It starts with 5 O as neighbours.", "notation": "Each energy is that of its equation's right side less the left, so it's negative where energy is released. What isn't in square brackets is a gas. acac is acetylacetonate.", "series": [{"series": "On oxides, a metal atom takes 1 acac", "what_changes": "the surface", "here": "bare anatase TiO₂(101)"}, {"series": "On bare anatase TiO₂(101), one Ti atom takes 1 of an anionic ligand", "what_changes": "the ligand", "here": "acac"}, {"series": "On bare anatase TiO₂(101), one Ti atom takes one acac after another", "what_changes": "their number", "here": 1}], "method": {"slab": "The slab was cut from the bulk crystal, with 4 corrugated layers, of which the lowest is held. Its back is bare and relaxed. For this record DFT relaxed all but the 48 held atoms of the slab's 192 (Ti₆₄O₁₂₈), in a periodic cell of 12.73 by 12.73 Å at 107° (1.55 nm²) that is 32.5 Å high.", "dft": "Plane-wave PAW DFT in our DFT code, with a cutoff of 570 eV (around which the plane waves fade out), the Γ point alone, Gaussian smearing of 0.02 eV and a dipole correction. Each gas is one molecule in a box, at the same cutoff. Structures were converged on r²SCAN+rVV10's own forces, to 0.03 eV/Å unless a doubt says otherwise, by our optimiser, in which a learned potential only chooses the next point. Each energy is then a single point with a search for lower electronic states, magnetic ones included. The values in HSE06-D3(BJ), rev-vdW-DF2, RPBE and ωB97M-V are such single points on r²SCAN+rVV10's structures, and not those methods' own minima or saddles. RPBE has no dispersion term, so can put a state that dispersion binds, as it does a large adsorbed molecule, far too high.", "search": "Each changed surface was searched with the potential PET-MAD-S 1.6, learned from r²SCAN without spin, with D3(BJ) added, in 432 relaxations from random starts, short hot dynamics, ligands placed anew, hops of anions and hops of protons. Only forms in which every ligand is whole and bonded to the reacting atom, and no other metal atom has moved by over 1.6 Å, were counted. Those counts include a deeper search, from new starts and with more moves of anions, for the surface with 1 acac on its Ti atom and 1 H on its O atoms. Molecules' shapes and spins were searched with the learned potential OrbMol-v2. DFT relaxed the lowest one or few of each, and its own lowest is given. A lower form may exist."}, "known_errors": ["This sort missed our check against whether acetylacetone etches oxide powders continuously, a little or not at all, which tests only an order. Over 9 cases, the energy of an atom's whole removal from one flat face in r²SCAN+rVV10 put 7 of 20 like pairs (35%) in the measured order, where the mark was 75% and chance gives 50%. So these energies alone don't tell which oxides an acid etches. No other acid was tested. Split afterwards, 4 of 6 pairs of one valence were right, but only 3 of the other 14. The likely reason is that these energies lack the entropy of the gas that is used up, and so favour a metal that takes more ligands.", "A search with twice the effort and another seed led DFT to a form of one of the changed surfaces over 0.1 eV lower in 11 of 46 repeated cases (by up to 1.33 eV). Those repeats were made without any deeper search. On halides, slabs with 1.5 to 2.1 times the atoms changed 12 cases' energies by 0.076 eV on average (2.1% of their mean size), and by at most 0.22. VASP, on the same structures and where it found the same total moments, changed 26 cases' energies by 0.035 eV on average (1.3% of their mean size), and by at most 0.18. A finer k-mesh changed 24 cases' energies by 0.007 eV on average (0.2% of their mean size), and by at most 0.08.", "With two or more ligands on the atom, one search alone can miss a far lower form. ", "Molecules and crystals passed our check of the changes between like cases, against measured or tabulated enthalpies, which include the vibrations that these energies lack. r²SCAN+rVV10's mean errors, with their shares of the enthalpies' mean size, were 0.17 eV (5%) for 19 sublimations of halides, 0.10 eV (9%) for 13 gaseous dimers and adducts, 0.31 eV (33%) for 9 gas reactions that each exchange two to four F for Cl (half of it from InF₃ alone) and 0.33 eV (35%) for 4 reactions that form gaseous acetylacetonates. In the first two groups its values mostly lie above the enthalpies. On r²SCAN+rVV10's structures the four shares were 4, 8, 50 and 52% in HSE06-D3(BJ); 11, 10, 39 and 46% in rev-vdW-DF2; 43, 42, 41 and 53% in RPBE; 4, 5, 35 and 24% in ωB97M-V.", "Energies are electronic ones, extrapolated to no smearing, with no zero-point, thermal or entropy terms and no spin–orbit coupling. They hold for this slab and coverage, and the slab's size wasn't varied for this case.", "These are differences between minima. No barrier was calculated, nor any decomposition of the ligands, and each gas is the one written molecule, though some would condense or form larger ones."], "values": [{"quantity": "energy to take up the last ligand from its acid", "definition": "[the starting surface] + Hacac → [the surface with 1 acac on its Ti atom and 1 H on its O atoms]", "eV": {"r²SCAN+rVV10": -1.53, "HSE06-D3(BJ)": -1.49, "rev-vdW-DF2": -1.19, "RPBE": -0.05, "ωB97M-V": -1.55}, "agreement": "The 4 methods with dispersion agree on the sign, and span 0.36 eV, or 24% of r²SCAN+rVV10's value. RPBE, without dispersion, has the same sign as r²SCAN+rVV10."}], "states": {"about": "All of these are r²SCAN+rVV10's, unless a key names another method. An atom's number is its place in the cell, and a bonded neighbour is any atom within about 1.3 times the sum of the covalent radii. A slab's gap and edges are those of the whole thin slab at its k-points, surface states and underside included, so they aren't the material's own. The dipole is the whole cell's, and is positive where its positive end is on top. Numbers differ from state to state. Positions are those of the reacting atom, its ligands and their bonded neighbours, or of the atoms around a vacancy, with the vacuum along +z.", "each": [{"state": "the starting surface", "formula": "Ti₆₄O₁₂₈", "bonded_neighbours_Å": {"Ti181": "O149 1.77, O189 1.82, O173 1.97, O175 1.97, O164 2.03"}, "bonds_that_tie_it_to_the_surface_Å": {"Ti181": [1.77, 1.82, 1.97, 1.97, 2.03]}, "bader_charges_e": {"Ti181": 2.29}, "gap_eV": {"r²SCAN+rVV10": 2.84, "HSE06-D3(BJ)": 3.98}, "band_edges_from_the_vacuum_eV": {"r²SCAN+rVV10": {"highest_filled": -7.83, "lowest_empty": -4.99}, "HSE06-D3(BJ)": {"highest_filled": -8.55, "lowest_empty": -4.58}}, "dipole_e_Å": 0.01, "positions_Å": "O149 4.03 8.75 16.42; O164 6.37 7.03 17.39; O173 4.08 6.37 18.14; O175 6.32 9.41 18.14; Ti181 4.79 8.19 17.92; O189 3.51 9.14 18.80"}, {"state": "the surface with 1 acac on its Ti atom and 1 H on its O atoms", "formula": "Ti₆₄C₅H₈O₁₃₀", "other_starts_relaxed_by_dft_lie_higher_by_eV": [0.12, 0.13], "bonded_neighbours_Å": {"Ti181": "O189 1.83, O149 1.92, O173 1.97, O175 1.97, O193 1.98, O164 2.09", "H207": "O186 0.97"}, "bonds_that_tie_it_to_the_surface_Å": {"Ti181": [1.83, 1.92, 1.97, 1.97, 2.09]}, "ligands'_bonds_to_metal_atoms_Å": ["acac: O193–Ti181 1.98, O199–Ti179 2.01"], "rise_from_its_starting_place_Å": 0.22, "bader_charges_e": {"Ti181": 2.35, "O193": -1.23, "O199": -1.24, "sum over the ligands": -0.57}, "gap_eV": {"r²SCAN+rVV10": 2.29, "HSE06-D3(BJ)": 3.12}, "band_edges_from_the_vacuum_eV": {"r²SCAN+rVV10": {"highest_filled": -6.34, "lowest_empty": -4.04}, "HSE06-D3(BJ)": {"highest_filled": -6.78, "lowest_empty": -3.66}}, "dipole_e_Å": 0.8, "positions_Å": "O149 4.03 8.87 16.51; O164 6.36 7.03 17.40; O173 3.96 6.46 17.69; O175 6.31 9.44 18.14; Ti179 2.54 5.15 18.12; Ti181 4.79 8.19 18.14; O186 6.38 4.56 18.82; O189 3.44 9.19 18.87; O193 5.10 7.40 19.93; C194 4.62 7.51 21.11; C195 5.08 8.71 21.88; C196 3.72 6.61 21.68; C197 3.13 5.49 21.08; C198 2.06 4.73 21.80; O199 3.43 5.06 19.92; H200 4.69 9.60 21.37; H201 6.16 8.77 21.84; H202 4.74 8.70 22.91; H203 3.40 6.84 22.69; H204 1.91 5.07 22.82; H205 2.30 3.67 21.78; H206 1.13 4.86 21.24; H207 5.75 4.18 19.43"}, {"state": "Hacac", "formula": "C₅H₈O₂", "bonded_neighbours_Å": {"H1": "O8 1.03"}, "bader_charges_e": {"H1": 0.65, "O8": -1.2}}]}, "run_times": ["r²SCAN+rVV10 relaxation in our DFT code, with the learned potential PET-MAD choosing the steps, 5 runs (192 to 207 atoms): 134 to 522 s each on 16 vCPUs (AMD EPYC, Intel Xeon).", "r²SCAN+rVV10 single point in our DFT code, with a search for lower electronic states, 5 runs (192 to 207 atoms): 190 to 449 s each on 16 vCPUs (AMD EPYC).", "search for low forms with the learned potential PET-MAD and D3(BJ), 4 runs (195 to 207 atoms): 3,645 to 7,698 s each on 16 vCPUs (AMD EPYC).", "search for low forms with the learned potential PET-MAD and D3(BJ) (192 atoms): 4,160 s on 32 vCPUs (AMD EPYC).", "rev-vdW-DF2 single point in our DFT code, with a search for lower electronic states, 2 runs (192 to 207 atoms): 201 to 202 s each on 16 vCPUs (AMD EPYC).", "RPBE single point in our DFT code, with a search for lower electronic states, 2 runs (192 to 207 atoms): 111 to 135 s each on 16 vCPUs (AMD EPYC, Intel Xeon).", "HSE06-D3(BJ) single point in our DFT code, with a search for lower electronic states, 2 runs (192 to 207 atoms): 30 to 34 s each on one H200.", "ωB97M-V single point in our DFT code, with a search for lower electronic states, 2 runs (192 to 207 atoms): 55 to 79 s each on one H200.", "search for a molecule's low forms with the learned potential OrbMol-v2 (15 atoms): 105 s on 8 vCPUs (AMD EPYC).", "r²SCAN+rVV10 relaxation of a molecule in our DFT code, with the learned potential OrbMol-v2 choosing the steps (15 atoms): 28 s on 16 vCPUs (AMD EPYC).", "r²SCAN+rVV10 single point of a molecule in our DFT code, with a search for lower electronic states (15 atoms): 48 s on 8 vCPUs (AMD EPYC).", "rev-vdW-DF2 single point of a molecule in our DFT code, with a search for lower electronic states (15 atoms): 30 s on 8 vCPUs (AMD EPYC).", "RPBE single point of a molecule in our DFT code, with a search for lower electronic states (15 atoms): 18 s on 8 vCPUs (AMD EPYC).", "HSE06-D3(BJ) single point of a molecule in our DFT code, with a search for lower electronic states (15 atoms): 13 s on one H200.", "ωB97M-V single point of a molecule in our DFT code, with a search for lower electronic states (15 atoms): 21 s on one H200."]}